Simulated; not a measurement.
{"film": "amorphous In–Ga–Zn oxide (In:Ga:Zn = 2:3:1)", "defect": "one added H", "method": "Plane-wave PAW DFT in VASP 6.6.1, with the potentials In_d, Ga_d_GW, Zn, O and H, at 450 eV, in a periodic amorphous cell of about 72 metal atoms, made self-consistent at the one k-point (¼, ¼, ¼). Each run begins with a rough one in PBEsol, which in a charged cell gives a BRMIX warning, as it starts from neutral atoms. Every run is a single point at a structure that r²SCAN relaxed in our DFT code, in a cell that a learned potential had quenched. A defect's structure is a minimum from a search about one site. It needn't be the lowest there, nor its charge the stable one. The cell has one defect for about 100 O, and a uniform background cancels any charge. Its O are matched to the perfect film's by the least movement, which also names any vacant site, and a distance from the defect is from the nearest of that site and its H. r²SCAN and LAK are meta-GGAs, and HSE06 is a screened hybrid. A quadrupole coupling, as NMR sees it, is C_Q = eQV_zz/h, where V_zz is the largest principal value in size of the electric field gradient at the nucleus, with the atoms at rest and no spin. η is that tensor's asymmetry, from 0 to 1, and near 1 the sign of C_Q means little. Q is 2.85783 for ²H, −25.58 for ¹⁷O, 772 for ¹¹⁵In, 107 for ⁷¹Ga and 122 for ⁶⁷Zn, in mb (Pyykkö, Mol. Phys. 116, 1328, 2018), the last good to 8%. The cores are frozen, so their polarisation is left out. The atoms described are any H, any hydroxyl's O, the nearest metal to any H on metal and, where electrons are trapped, the nearby metal or pair of metals whose spheres gain most s electrons in r²SCAN. Beside an H, those must also match the metals that hold the electrons in our DFT code. If that leaves no O or no metal, the most changed one is added, which is that within 4 Å whose 1s level the defect moves most, up or down. In, Ga and Zn count as bonded to O within 2.65, 2.35 and 2.5 Å, and to H within 2.45, 2.2 and 2.25, and H to O within 1.3. Sites with no such form, which can be most of them, give no value. Two sites that lead to one form count once, and a quantity is over those that have it in all its methods.", "film's_making": "The film is modelled by 8 cubic, periodic and stoichiometric cells of 174 atoms, with no surface and no hydrogen of their own. A learned potential cooled each from a melt, at 10 K/ps from 1,900 to 700 K, at no pressure. r²SCAN relaxed the cells to zero pressure, though a cube keeps a shear stress of about 1 GPa, and aged them: it put a vacancy (neutral, and +2) or a proton at each O, or a hydride beside each metal atom, relaxed, undid that and relaxed again, and kept any form that was over 0.04 eV lower with no O–O or metal–metal bond. A wider search can still find lower ones. A sputtered or ALD film isn't made so, and its structure may differ.", "known_errors": "Against PySCF's r²SCAN with all electrons in 11 small molecules, the gradients at In, Ga and Zn were on average 10 to 12% too small with the usual potentials, and 2 to 4% with semicore ones, which free the next s and p shells. With either they were about 4% too small at O, and 3% too large at H. In four cells of amorphous InGaZnO₄, semicore potentials raised In's by 10%, Ga's by 9% and Zn's by 4%. No value here is corrected for that. In five defects' cells with the usual potentials, a cutoff of 600 eV or four k-points moved an element's in r²SCAN by under 1% on average. No larger cell was tried, and no second code has repeated a film.", "lab_check": "Against seven measured couplings of Zn, Ga and O in crystalline oxides and hydroxides, r²SCAN's median miss was 20%, which misses our bar of 15%, LAK's 20% and HSE06's 18%. r²SCAN's were 20 to 26% too small at three Ga, 43% at the one Zn, and up to 17% too large at three O. With semicore potentials, which we tried afterwards, its median miss was 18%. We found none at In or H, or in a film.", "summary_of": "Quadrupole couplings", "density_g/cm³": 5.81, "cells": 8, "the size of ²H's C_Q at a hydroxyl's H at charge +1, in MHz": {"values": 34, "how_many_of_those_are_of_a_form_that": {"leaves a lasting rearrangement of the film": 9, "lies over another that a wider search found at its site": 4, "relaxes to another structure in HSE06": 1}, "mean": {"r²SCAN": 0.239, "LAK": 0.238, "HSE06": 0.24}, "standard_deviation": {"r²SCAN": 0.038, "LAK": 0.039, "HSE06": 0.038}, "least": {"r²SCAN": 0.143, "LAK": 0.139, "HSE06": 0.143}, "most": {"r²SCAN": 0.285, "LAK": 0.285, "HSE06": 0.286}, "mean_by_the_atom's_neighbours,_or_for_a_hydroxyl's_H_by_its_O's": {"Ga2 (4 values)": {"r²SCAN": 0.252, "LAK": 0.251, "HSE06": 0.253}, "In2Zn (3 values)": {"r²SCAN": 0.232, "LAK": 0.231, "HSE06": 0.233}, "In3 (6 values)": {"r²SCAN": 0.237, "LAK": 0.236, "HSE06": 0.238}, "InGa (9 values)": {"r²SCAN": 0.233, "LAK": 0.232, "HSE06": 0.234}, "InGa2 (3 values)": {"r²SCAN": 0.218, "LAK": 0.216, "HSE06": 0.218}, "InGaZn (4 values)": {"r²SCAN": 0.238, "LAK": 0.237, "HSE06": 0.238}}}, "the size of ²H's C_Q at a hydroxyl's H at charge −1 (with two electrons trapped on metals), in MHz": {"values": 34, "how_many_of_those_are_of_a_form_that": {"is shallow in r²SCAN, and may ionise in a larger cell": 14, "lies over another that a wider search found at its site": 7, "is of a sort that in HSE06 is almost never as stable as charge +1, except in Ga-rich films with no In": 34, "leaves a lasting rearrangement of the film": 14, "relaxes to another structure in HSE06": 2}, "mean": {"r²SCAN": 0.223, "LAK": 0.221, "HSE06": 0.224}, "standard_deviation": {"r²SCAN": 0.049, "LAK": 0.05, "HSE06": 0.05}, "least": {"r²SCAN": 0.115, "LAK": 0.11, "HSE06": 0.114}, "most": {"r²SCAN": 0.294, "LAK": 0.294, "HSE06": 0.296}, "mean_by_the_atom's_neighbours,_or_for_a_hydroxyl's_H_by_its_O's": {"Ga2 (3 values)": {"r²SCAN": 0.226, "LAK": 0.225, "HSE06": 0.227}, "In2Ga (6 values)": {"r²SCAN": 0.226, "LAK": 0.224, "HSE06": 0.227}, "In2Zn (4 values)": {"r²SCAN": 0.201, "LAK": 0.199, "HSE06": 0.202}, "In3 (3 values)": {"r²SCAN": 0.239, "LAK": 0.238, "HSE06": 0.24}, "InGa (7 values)": {"r²SCAN": 0.179, "LAK": 0.176, "HSE06": 0.18}, "InZn (3 values)": {"r²SCAN": 0.258, "LAK": 0.257, "HSE06": 0.259}}}, "the size of ²H's C_Q at an H on metal at charge −1, in MHz": {"values": 32, "how_many_of_those_are_of_a_form_that": {"is of a sort that usually isn't the lowest at this charge": 32, "leaves a lasting rearrangement of the film": 15, "relaxes to another structure in HSE06": 2, "lies over another that a wider search found at its site": 1}, "mean": {"r²SCAN": 0.062, "LAK": 0.064, "HSE06": 0.063}, "standard_deviation": {"r²SCAN": 0.018, "LAK": 0.019, "HSE06": 0.018}, "least": {"r²SCAN": 0.028, "LAK": 0.029, "HSE06": 0.029}, "most": {"r²SCAN": 0.096, "LAK": 0.1, "HSE06": 0.097}, "mean_by_the_atom's_neighbours,_or_for_a_hydroxyl's_H_by_its_O's": {"Ga (3 values)": {"r²SCAN": 0.079, "LAK": 0.083, "HSE06": 0.08}, "GaZn (5 values)": {"r²SCAN": 0.074, "LAK": 0.077, "HSE06": 0.077}, "In2 (6 values)": {"r²SCAN": 0.055, "LAK": 0.058, "HSE06": 0.057}, "InGa (9 values)": {"r²SCAN": 0.062, "LAK": 0.064, "HSE06": 0.064}}}, "the size of ¹¹⁵In's C_Q at a metal with a share of the trapped electrons at charge −1 (with two electrons trapped on metals), in MHz": {"values": 33, "how_many_of_those_are_of_a_form_that": {"is shallow in r²SCAN, and may ionise in a larger cell": 15, "lies over another that a wider search found at its site": 6, "is of a sort that in HSE06 is almost never as stable as charge +1, except in Ga-rich films with no In": 33, "leaves a lasting rearrangement of the film": 12, "relaxes to another structure in HSE06": 2}, "mean": {"r²SCAN": 274, "LAK": 284, "HSE06": 294}, "standard_deviation": {"r²SCAN": 85, "LAK": 87, "HSE06": 90}, "least": {"r²SCAN": 123, "LAK": 133, "HSE06": 136}, "most": {"r²SCAN": 503, "LAK": 512, "HSE06": 532}, "mean_by_the_atom's_neighbours,_or_for_a_hydroxyl's_H_by_its_O's": {"3 O (7 values)": {"r²SCAN": 284, "LAK": 297, "HSE06": 302}, "4 O (22 values)": {"r²SCAN": 276, "LAK": 285, "HSE06": 296}, "5 O (4 values)": {"r²SCAN": 246, "LAK": 256, "HSE06": 266}}}, "the size of ¹¹⁵In's C_Q at the most changed metal within 4 Å at charge +1, in MHz": {"values": 12, "how_many_of_those_are_of_a_form_that": {"leaves a lasting rearrangement of the film": 3, "relaxes to another structure in HSE06": 1, "lies over another that a wider search found at its site": 1}, "mean": {"r²SCAN": 219, "LAK": 217, "HSE06": 231}, "standard_deviation": {"r²SCAN": 116, "LAK": 115, "HSE06": 122}, "least": {"r²SCAN": 83, "LAK": 83, "HSE06": 89}, "most": {"r²SCAN": 498, "LAK": 492, "HSE06": 524}, "mean_by_the_atom's_neighbours,_or_for_a_hydroxyl's_H_by_its_O's": {"5 O (3 values)": {"r²SCAN": 362, "LAK": 357, "HSE06": 381}, "6 O (8 values)": {"r²SCAN": 165, "LAK": 164, "HSE06": 174}}}, "the size of ¹¹⁵In's C_Q at the nearest metal to an H on metal at charge −1, in MHz": {"values": 11, "how_many_of_those_are_of_a_form_that": {"is of a sort that usually isn't the lowest at this charge": 11, "leaves a lasting rearrangement of the film": 5, "relaxes to another structure in HSE06": 2, "lies over another that a wider search found at its site": 1}, "mean": {"r²SCAN": 275, "LAK": 272, "HSE06": 287}, "standard_deviation": {"r²SCAN": 86, "LAK": 84, "HSE06": 91}, "least": {"r²SCAN": 127, "LAK": 127, "HSE06": 132}, "most": {"r²SCAN": 409, "LAK": 403, "HSE06": 429}, "mean_by_the_atom's_neighbours,_or_for_a_hydroxyl's_H_by_its_O's": {"4 O and 1 H (5 values)": {"r²SCAN": 290, "LAK": 284, "HSE06": 302}, "5 O and 1 H (6 values)": {"r²SCAN": 262, "LAK": 261, "HSE06": 275}}}, "the size of ¹⁷O's C_Q at a hydroxyl's O at charge +1, in MHz": {"values": 34, "how_many_of_those_are_of_a_form_that": {"leaves a lasting rearrangement of the film": 9, "lies over another that a wider search found at its site": 4, "relaxes to another structure in HSE06": 1}, "mean": {"r²SCAN": 5.58, "LAK": 5.75, "HSE06": 5.62}, "standard_deviation": {"r²SCAN": 0.83, "LAK": 0.73, "HSE06": 0.87}, "least": {"r²SCAN": 3.47, "LAK": 3.72, "HSE06": 3.49}, "most": {"r²SCAN": 7.67, "LAK": 7.44, "HSE06": 7.85}, "mean_by_the_atom's_neighbours,_or_for_a_hydroxyl's_H_by_its_O's": {"Ga2 (4 values)": {"r²SCAN": 5.88, "LAK": 6.01, "HSE06": 5.93}, "In2Zn (3 values)": {"r²SCAN": 4.25, "LAK": 4.55, "HSE06": 4.28}, "In3 (6 values)": {"r²SCAN": 5.14, "LAK": 5.45, "HSE06": 5.12}, "InGa (9 values)": {"r²SCAN": 6.37, "LAK": 6.32, "HSE06": 6.48}, "InGa2 (3 values)": {"r²SCAN": 4.72, "LAK": 4.94, "HSE06": 4.76}, "InGaZn (4 values)": {"r²SCAN": 5.31, "LAK": 5.54, "HSE06": 5.34}}}, "the size of ¹⁷O's C_Q at a hydroxyl's O at charge −1 (with two electrons trapped on metals), in MHz": {"values": 34, "how_many_of_those_are_of_a_form_that": {"is shallow in r²SCAN, and may ionise in a larger cell": 14, "lies over another that a wider search found at its site": 7, "is of a sort that in HSE06 is almost never as stable as charge +1, except in Ga-rich films with no In": 34, "leaves a lasting rearrangement of the film": 14, "relaxes to another structure in HSE06": 2}, "mean": {"r²SCAN": 5.53, "LAK": 5.69, "HSE06": 5.6}, "standard_deviation": {"r²SCAN": 0.93, "LAK": 0.86, "HSE06": 0.95}, "least": {"r²SCAN": 3.54, "LAK": 3.8, "HSE06": 3.54}, "most": {"r²SCAN": 8.14, "LAK": 7.83, "HSE06": 8.33}, "mean_by_the_atom's_neighbours,_or_for_a_hydroxyl's_H_by_its_O's": {"Ga2 (3 values)": {"r²SCAN": 6.2, "LAK": 6.04, "HSE06": 6.35}, "In2Ga (6 values)": {"r²SCAN": 5.41, "LAK": 5.6, "HSE06": 5.47}, "In2Zn (4 values)": {"r²SCAN": 4.64, "LAK": 4.94, "HSE06": 4.67}, "In3 (3 values)": {"r²SCAN": 5.22, "LAK": 5.49, "HSE06": 5.25}, "InGa (7 values)": {"r²SCAN": 6.07, "LAK": 6.0, "HSE06": 6.18}, "InZn (3 values)": {"r²SCAN": 5.57, "LAK": 5.78, "HSE06": 5.66}}}, "the size of ¹⁷O's C_Q at the most changed O within 4 Å at charge −1, in MHz": {"values": 32, "how_many_of_those_are_of_a_form_that": {"is of a sort that usually isn't the lowest at this charge": 32, "leaves a lasting rearrangement of the film": 15, "relaxes to another structure in HSE06": 2, "lies over another that a wider search found at its site": 1}, "mean": {"r²SCAN": 4.42, "LAK": 4.16, "HSE06": 4.59}, "standard_deviation": {"r²SCAN": 1.28, "LAK": 1.22, "HSE06": 1.3}, "least": {"r²SCAN": 1.42, "LAK": 1.35, "HSE06": 1.54}, "most": {"r²SCAN": 7.25, "LAK": 6.99, "HSE06": 7.47}, "mean_by_the_atom's_neighbours,_or_for_a_hydroxyl's_H_by_its_O's": {"In2Ga (4 values)": {"r²SCAN": 4.19, "LAK": 3.89, "HSE06": 4.4}, "In3Ga (3 values)": {"r²SCAN": 2.97, "LAK": 2.8, "HSE06": 3.12}, "InGa2 (11 values)": {"r²SCAN": 5.07, "LAK": 4.78, "HSE06": 5.24}, "InGaZn (3 values)": {"r²SCAN": 5.24, "LAK": 4.92, "HSE06": 5.44}}}, "the size of ⁶⁷Zn's C_Q at a metal with a share of the trapped electrons at charge −1 (with two electrons trapped on metals), in MHz": {"values": 4, "how_many_of_those_are_of_a_form_that": {"is shallow in r²SCAN, and may ionise in a larger cell": 2, "is of a sort that in HSE06 is almost never as stable as charge +1, except in Ga-rich films with no In": 4, "leaves a lasting rearrangement of the film": 2, "lies over another that a wider search found at its site": 1}, "mean": {"r²SCAN": 15.7, "LAK": 15.7, "HSE06": 15.8}, "standard_deviation": {"r²SCAN": 6.4, "LAK": 6.1, "HSE06": 5.9}, "least": {"r²SCAN": 8.7, "LAK": 9.2, "HSE06": 9.8}, "most": {"r²SCAN": 24.0, "LAK": 23.7, "HSE06": 23.5}}, "the size of ⁶⁷Zn's C_Q at the nearest metal to an H on metal at charge −1, in MHz": {"values": 6, "how_many_of_those_are_of_a_form_that": {"is of a sort that usually isn't the lowest at this charge": 6, "leaves a lasting rearrangement of the film": 2}, "mean": {"r²SCAN": 22.1, "LAK": 22.4, "HSE06": 22.9}, "standard_deviation": {"r²SCAN": 12.6, "LAK": 12.6, "HSE06": 13.2}, "least": {"r²SCAN": 7.8, "LAK": 8.0, "HSE06": 8.0}, "most": {"r²SCAN": 41.4, "LAK": 41.7, "HSE06": 43.4}, "mean_by_the_atom's_neighbours,_or_for_a_hydroxyl's_H_by_its_O's": {"3 O and 1 H (3 values)": {"r²SCAN": 26.1, "LAK": 26.5, "HSE06": 27.2}, "4 O and 1 H (3 values)": {"r²SCAN": 18.0, "LAK": 18.4, "HSE06": 18.5}}}, "the size of ⁷¹Ga's C_Q at a metal with a share of the trapped electrons at charge −1 (with two electrons trapped on metals), in MHz": {"values": 20, "how_many_of_those_are_of_a_form_that": {"is shallow in r²SCAN, and may ionise in a larger cell": 4, "lies over another that a wider search found at its site": 5, "is of a sort that in HSE06 is almost never as stable as charge +1, except in Ga-rich films with no In": 20, "leaves a lasting rearrangement of the film": 11, "relaxes to another structure in HSE06": 2}, "mean": {"r²SCAN": 22.8, "LAK": 24.0, "HSE06": 23.8}, "standard_deviation": {"r²SCAN": 7.2, "LAK": 7.3, "HSE06": 7.4}, "least": {"r²SCAN": 10.1, "LAK": 11.4, "HSE06": 10.5}, "most": {"r²SCAN": 38.4, "LAK": 39.2, "HSE06": 39.2}}, "the size of ⁷¹Ga's C_Q at the most changed metal within 4 Å at charge +1, in MHz": {"values": 20, "how_many_of_those_are_of_a_form_that": {"lies over another that a wider search found at its site": 3, "leaves a lasting rearrangement of the film": 5}, "mean": {"r²SCAN": 17.8, "LAK": 17.9, "HSE06": 18.5}, "standard_deviation": {"r²SCAN": 6.8, "LAK": 6.7, "HSE06": 7.0}, "least": {"r²SCAN": 4.8, "LAK": 4.9, "HSE06": 5.0}, "mean_by_the_atom's_neighbours,_or_for_a_hydroxyl's_H_by_its_O's": {"4 O (16 values)": {"r²SCAN": 19.3, "LAK": 19.4, "HSE06": 20.0}, "5 O (3 values)": {"r²SCAN": 9.5, "LAK": 9.6, "HSE06": 9.9}}}, "the size of ⁷¹Ga's C_Q at the nearest metal to an H on metal at charge −1, in MHz": {"values": 15, "how_many_of_those_are_of_a_form_that": {"leaves a lasting rearrangement of the film": 8, "is of a sort that usually isn't the lowest at this charge": 15}, "mean": {"r²SCAN": 19.6, "LAK": 19.8, "HSE06": 20.3}, "standard_deviation": {"r²SCAN": 8.0, "LAK": 8.0, "HSE06": 8.2}, "least": {"r²SCAN": 10.0, "LAK": 10.2, "HSE06": 10.2}, "most": {"r²SCAN": 35.5, "LAK": 35.5, "HSE06": 36.4}, "mean_by_the_atom's_neighbours,_or_for_a_hydroxyl's_H_by_its_O's": {"3 O and 1 H (7 values)": {"r²SCAN": 21.5, "LAK": 21.4, "HSE06": 22.2}, "4 O and 1 H (6 values)": {"r²SCAN": 16.7, "LAK": 16.9, "HSE06": 17.2}}}}